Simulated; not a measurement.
{"formula": "Sc3MgFe", "space_group": "Pmma", "property": "altermagnetism and spin splitting", "method": {"name": "r²SCAN", "program": "The DFT code and BoltzTraP2 26.3.1", "known_error": "Its classing of a given order agreed with a second analysis for all 137 antiferromagnets in our tests, and r²SCAN overstated the largest splitting by 40% in the one metal that we set against photoemission (Yang et al., arXiv:2405.12575)."}, "notes": ["The remaining notes are on the crystal's structure and ground state.", "r²SCAN puts the magnetic metals Cr, Fe and Co too low in energy beside many of their compounds, so one that has been made can seem unstable, most of all where that element is among its competing phases.", "r²SCAN can give a metal moments that are too large, or that the real one lacks, and can choose the wrong order."], "structure": {"cell": {"a": 8.961, "b": 3.136, "c": 7.582}, "sites": [["Sc", "2e", 0.25, 0, 0.0569], ["Sc", "4i", 0.045, 0, 0.714], ["Mg", "2f", 0.25, 0.5, 0.4209], ["Fe", "2b", 0, 0.5, 0]], "relaxed_in": "r²SCAN", "starting_structure": "a calculated one from the Alexandria database"}, "values": {"is_altermagnet": true, "largest_spin_moment_within_a_sphere_μB": 2.12, "wave_type": "d", "mean_splitting_in_the_top_1_eV_of_filled_states_eV": 0.042, "mean_splitting_in_the_bottom_1_eV_of_empty_states_eV": 0.04, "largest_splitting_in_those_filled_states_eV": 0.283, "largest_spin_polarisation_of_a_current_percent": 8, "is_clearly_below_other_sorts_of_order": null, "best_other_order_less_best_altermagnet_meV_per_magnetic_atom": 9.8}, "ground_state": {"method": "r²SCAN", "program": "dft", "energy_above_hull_meV_per_atom": 114, "magnetic_order": "antiferromagnetic"}, "notes_on_the_results": {"notes": ["In the calculated order, spins are parallel out to 3.14 Å, and opposed in all of the Fe–Fe pairs at 4.48 Å and in all at 5.47 Å. The real crystal's pattern can be another.", "It is an altermagnet, of d-wave type. No translation or inversion takes one spin's atoms to the other's, but a twofold rotation does. So the two spins' bands are split, with a sign that changes across two surfaces through Γ. Of the orders that were searched, the best that isn't an altermagnet lies 12 meV per Fe higher. That compares the best order of each sort on the structure and k-points of the search's rougher runs, and so leaves out what each gains by relaxing. The two oppose about the same shares of the near pairs of spins, so a list of orders by those shares may show them as one. An order that alternates from cell to cell is no altermagnet. For each of the 7 distinct ways to double the cell, the one that is most like this order was also run, with no atom moved from this order's own relaxed structure. The lowest of those, which alternates across the (001) planes, lies 9.8 meV per Fe higher. The energy that is given for the best other order counts the lowest of the doubled cells too.", "The splittings leave out spin–orbit coupling, and are between each band and the same band of the other spin at its k-point. A mean splitting is over a mesh of 1,009 k-points that is skewed to keep off the planes where symmetry allows no splitting. The largest splitting found in the top 1 eV of the filled states is 0.28 eV, between −0.20 and +0.09 eV from the Fermi level, at a point near k = (0.22, 0.2, 0.23). Bands are paired in order of energy, which understates a splitting where they cross. By BoltzTraP2, at 300 K and with one relaxation time for both spins, a current is polarised by up to 8%, one way roughly along [1 0 1] and the other way roughly along [1 0 −1]. Here k is in the reciprocal axes of the conventional cell."]}, "run_times": {"this_property": ["r²SCAN single point with band energies (10 atoms, 440 k-points, bands at 504 k-points, spin-polarised): 43 s on 16 vCPUs (Intel Xeon).", "BoltzTraP2, band interpolation and Boltzmann transport for one spin (10 atoms, 9 bands, 261 irreducible k-points): 2 s on 16 vCPUs (AMD EPYC).", "r²SCAN single point, 8 runs (spin-polarised): from 26 s (10 atoms, 288 k-points) to 64 s (20 atoms, 144 k-points) on 16 vCPUs (Intel Xeon), summing to 6.2 min.", "Together these used 1.8 vCPU-hours."]}}